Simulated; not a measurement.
{"formula": "Ca2InVO6", "space_group": "P2_1/c", "property": "relaxed structure and formation energy", "method": {"name": "r²SCAN", "program": "dft", "known_error": "On oxides and halides in our tests, it missed measured formation enthalpies by 0.07 eV per atom and volumes by 1% on average. Its competing phases and elements may have used any of our builds. Put on one zero, their energies agreed within 0.13 meV per atom in nine of ten, but about one magnetic run in fifty ended in another state."}, "notes": ["A learned potential took the relaxation's first steps, and DFT finished it. No distortion of lower symmetry was looked for, except any that an order of spins or orbitals brings, so the crystal may be unstable against one.", "The hull is built from a list of measured and predicted phases of these elements, in the same method. Most of those were relaxed by a learned potential and then loosely by DFT, which in a few left the potential's cell as it was.", "In our tests the cohesive energies of 22 transition metals missed by 0.4 eV per atom on average, and a compound carries its elements' errors in proportion.", "A label such as O1 counts that element's sites, in the structure's order.", "The formation energy is relative to fcc Ca, tetragonal In, bcc V and O₂ molecules.", "Our list of phases has no other structure of this formula, so none was compared.", "In our tests on thirteen oxides of pentavalent V, the gap in r²SCAN was from 13% narrower than the measured one to 30% wider, and more often wider."], "values": {"formation_energy_eV_per_atom": -2.707, "energy_above_hull_meV_per_atom": 89, "cohesive_energy_eV_per_atom": 5.54, "band_gap_eV": 2.3, "gap_is_direct": false, "least_direct_gap_eV": 2.34, "density_g_per_cm3": 4.86, "volume_Å3_per_atom": 11.69, "magnetic_order": "none", "dimensions_of_bonding": 3, "is_polar": false, "nearest_neighbours_Å": {"V–O": 1.88, "In–O": 2.14, "Ca–O": 2.32}, "neighbours": {"Ca": "8 O at 2.32 to 2.75 Å [1 more O at 3.18 Å]", "In": "6 O (2 at 2.14, 2 at 2.15 and 2 at 2.16 Å) [InO₆ octahedron]", "V": "6 O (4 at 1.88 and 2 at 1.89 Å) [VO₆ octahedron]", "O1": "1 V at 1.88 Å, 1 In at 2.15 Å and 3 Ca (1 at 2.34, 1 at 2.59 and 1 at 2.71 Å)", "O2": "1 V at 1.89 Å, 1 In at 2.16 Å and 3 Ca (1 at 2.36, 1 at 2.55 and 1 at 2.75 Å)", "O3": "1 V at 1.88 Å, 1 In at 2.14 Å and 2 Ca at 2.32 and 2.39 Å"}, "shortest_distances_of_other_pairs_Å": {"Ca–In": 3.14, "Ca–V": 3.16, "Ca–Ca": 3.79, "In–V": 3.87}, "lowest_mixture_of_other_formulas": [{"formula": "Ca10V6O25", "space_group": "P-6", "share_of_atoms": 0.683, "formation_energy_eV_per_atom": -3.093, "structure_is_from": "the Materials Project"}, {"formula": "CaIn2O4", "space_group": "Pnma", "share_of_atoms": 0.233, "formation_energy_eV_per_atom": -2.264, "structure_is_by_analogy": true}, {"formula": "In2O3", "space_group": "Ia-3", "share_of_atoms": 0.083, "formation_energy_eV_per_atom": -1.851, "structure_is_from": "the Materials Project"}], "energy_above_that_mixture_meV_per_atom": 89}, "structure": {"cell": {"a": 5.404, "b": 5.593, "c": 9.45, "beta": 125.08}, "sites": [["Ca", "4e", 0.2346, 0.0553, 0.7485], ["In", "2a", 0, 0, 0], ["V", "2d", 0.5, 0, 0.5], ["O", "4e", 0.172, 0.1861, 0.4534], ["O", "4e", 0.2641, 0.7207, 0.446], ["O", "4e", 0.3634, 0.0323, 0.2677]], "relaxed_in": "r²SCAN", "before_relaxation": {"source": "a guess, made by putting other elements into a known structure and scaling its cell", "space_group": "P2_1/c", "cell": {"a": 5.429, "b": 5.626, "c": 9.505, "beta": 124.81}, "sites": [["Ca", "4e", 0.2356, 0.0553, 0.75], ["In", "2a", 0, 0, 0], ["V", "2d", 0.5, 0, 0.5], ["O", "4e", 0.1554, 0.1891, 0.4464], ["O", "4e", 0.2574, 0.7115, 0.4414], ["O", "4e", 0.3686, 0.039, 0.2618]]}}, "notes_on_the_results": {"notes": ["Through its 8 O, Ca shares faces with 1 In and 1 V, edges with 4 Ca, 2 In and 2 V, and corners with 6 Ca, 1 In and 1 V. Through its 6 O, In shares faces with 2 Ca, edges with 4 Ca, and corners with 2 Ca and 6 V. Through its 6 O, V shares faces with 2 Ca, edges with 4 Ca, and corners with 2 Ca and 6 In.", "No moments survive from a start with parallel spins.", "The band gap is indirect, from the zone-boundary point k = (0.5, 0, −1) to Γ. The least direct gap lies at the zone-boundary point k = (0.5, 0, −1). Here k is in the reciprocal axes of the conventional cell."]}, "run_times": {"relaxation_and_ground_state": ["The learned potential PET-OMat, first guess at the structure, which DFT may not use (20 atoms): 12 s on 4 vCPUs (AMD EPYC).", "r²SCAN single point (20 atoms, 36 k-points, spin-polarised): 24 s on 4 vCPUs (AMD EPYC).", "r²SCAN single point (20 atoms, 168 k-points): 7 s on 16 vCPUs (AMD EPYC).", "r²SCAN relaxation (20 atoms, 36 k-points, 5 steps): 8 s on 16 vCPUs (AMD EPYC).", "r²SCAN single point with band energies, 2 runs (20 atoms, 36 k-points): 11 s (bands at 97 k-points) and 11 s (bands at 46 k-points) on 16 vCPUs (AMD EPYC).", "r²SCAN single point with band energies (20 atoms, 36 k-points, bands at 15 k-points): 15 s on 4 vCPUs (AMD EPYC).", "Together these used 13 vCPU-minutes."]}}